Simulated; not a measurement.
{"formula": "Y2Pd4CuP3", "space_group": "P-4m2", "property": "optical response and colour of a metal", "method": {"name": "r²SCAN", "program": "dft", "known_error": "In our tests on 21 metals, its reflectance near 633 nm missed the measured one by 4 percentage points in the median, but by 19 to 28 in copper, TiN and AuAl₂, and in an earlier test by 38 in VN."}, "notes": ["The spectrum is that of independent particles, without local fields or spin–orbit coupling. The free electrons' damping isn't calculated, but taken as 0.1 eV. The transitions between bands are smeared by 0.1 eV, and their lifetimes, which would smooth peaks and dips, are left out.", "A reflectance is a flat surface's at normal incidence, and the colour is that of its mirror reflection in daylight. They and ε are means over polarisations. The film is free-standing and has that mean ε, and the sunlight is AM1.5G. The sphere is far smaller than the wavelength, and a value for a range is a mean over photon energy.", "The lowest plasmon is taken as the first energy at which ε₁ rises through zero with an ε₂ under 2, or under 5 if that zero is sharp. The strongest peak of energy loss can lie far higher. Over 8 eV ε₁ often grazes zero, so the plasmon can be many eV wide, and another zero could have counted. Its energy hasn't been tested against measurement."], "structure": {"cell": {"a": 4.112, "c": 9.899}, "sites": [["Y", "2g", 0, 0.5, 0.246], ["Pd", "1a", 0, 0, 0], ["Pd", "1b", 0.5, 0.5, 0], ["Pd", "2g", 0, 0.5, 0.6287], ["Cu", "1c", 0.5, 0.5, 0.5], ["P", "1d", 0, 0, 0.5], ["P", "2g", 0, 0.5, 0.8609]], "relaxed_in": "r²SCAN", "starting_structure": "a guess, made by putting other elements into a known structure and scaling its cell"}, "values": {"unscreened_plasma_energy_of_free_electrons_eV": 3.81, "least_unscreened_plasma_energy_over_polarisations_eV": 2.68, "polarisation_of_plasmon_and_onset": "across c", "lowest_plasmon_eV": 15.34, "interband_onset_eV": null, "reflectance_percent": {"450 nm": 40, "550 nm": 44, "633 nm": 50, "650 nm": 51}, "permittivity_at_633_nm": {"ε1": -1.4, "ε2": 15}, "interband_ε2": {"0.5 eV": 56, "0.75 eV": 42, "1 eV": 28, "1.25 eV": 19, "1.5 eV": 17, "2 eV": 14, "3 eV": 11, "5 eV": 6.3}, "plasmonic_quality_−ε1/ε2_at_633_nm": 0.09, "colour_CIELAB": {"L*": 73, "a*": 3, "b*": 5, "C*": 6}, "sunlight_absorbed_by_an_opaque_piece_percent": 47, "daylight_through_a_10_nm_film_percent": 36, "width_of_hyperbolic_range_eV": 0.0, "absorption_of_a_small_sphere_in_water_um2_per_um3": {"400 to 700 nm": 19, "700 to 1350 nm": 7.6}, "mean_interband_ε2_from_800_to_2500_nm": 31}, "ground_state": {"method": "r²SCAN", "program": "dft", "energy_above_hull_meV_per_atom": 107, "magnetic_order": "none"}, "notes_on_the_results": {"notes": ["The free electrons' plasma energy is 3.81 eV (4.3 across c and 2.7 along c). The plasmon is given for light polarised across c, where the crystal conducts best. That polarisation's ε₁ first rises through zero at 1.40 eV, but with an ε₂ of 10 that is too damped to count as a plasmon. The lowest zero that is sharp, or has little loss, is the plasmon at 15.34 eV.", "Up to 8 eV, the mean ε₂ of the transitions between bands has a local peak of 60 at 0.6 eV. For light polarised across c, the ε₂ of the transitions between bands is already over 1 at 0.3 eV, the lowest energy that is looked at, so no onset is given. A clear window, in which it stays under 1 just above the plasmon, is looked for only where the plasmon lies under 5 eV.", "At 633 nm, by axis, ε is 2.1 + 13i across c and −8.4 + 17i along c. Depending on the polarisation, it reflects 44% across c and 63% along c, a contrast of 18 points by the unrounded values.", "Between 0.5 and 5 eV, a small sphere of it in water absorbs with its most prominent peak at 1.36 eV, where its cross-section for each volume is 11 μm² per μm³ and ε is −1.9 + 10i for the polarisation that absorbs most. By 5 eV that cross-section has risen further, to 56. The sphere's plasmon needs ε₁ near −3.5 and a small ε₂.", "From 1.41 eV to 2.77 eV, ε₁ is negative for one polarisation and positive for another, and that is the widest of several such stretches. But to count as hyperbolic it has to be larger in size than ε₂ in both, and no such range is 0.05 eV wide. Within that stretch it comes nearest at 2.30 eV, where ε is 4.0 + 11i across c and −3.8 + 10i along c."]}, "run_times": {"this_property": ["r²SCAN single point with independent-particle optics (10 atoms, 384 k-points, 192-point k-mesh for the optics, 148 bands, k·p interpolation between the k-points): 1.7 min on 4 vCPUs (AMD EPYC)."]}}